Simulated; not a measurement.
{"material": "amorphous SiO₂/largely crystalline HfO₂ with an oxide layer of Sc, at 3.6×10¹⁴ cations/cm²", "family": "thinner and thicker dipole layers between amorphous silica and largely crystalline hafnia", "design": {"dopant": "Sc", "codopant": null, "share": 50, "cations": 4}, "added_cations_1e14_per_cm2": {"Sc": 3.63}, "method": "Learned potentials made this structure. NEP89 quenched the two films, and PET-MAD relaxed them, and then, with every mass set to 25 u, melted the middle of the stack at 5000 K, held it at 3200 K for 4.5 ps, cooled it to 1400 K in 9 ps and then to 100 K, and relaxed it. r²SCAN at 500 eV (PAW, Γ point, dipole correction) then relaxed it for up to 12 steps, towards 0.12 eV/Å. Atoms tagged 0 stayed where the potentials put them, and those tagged 2 moved as one body. The undoped stacks' and crystalline oxides' values were calculated beforehand in the DFT code, with the same PAW files. A threshold shift is the vacuum step of a blank, which is the same stack with a layer of HfO₂, less this stack's. The blank's layer has as many cations as this one. What HSE06 adds to the blank is taken from a blank with eight. No cell was tested for whether bonds still join the silica to the hafnia.", "check_against_measurements": "At this dose the method failed its check. With La, Al and Y, mean shifts from the blank were 0.165 V off, where predicting no shift gives 0.166, though the three came out in the measured order. From the stack with no layer, which wasn't the check's zero, they were 0.05 V off. The measured values were interpolated or scaled from other doses, and the other elements and quantities are unchecked at this one. Measured with Sc alone, in other stacks: −0.05 V for a whole film of its oxide, with fixed charge taken out (Adachi et al., ECS Transactions 11(4), 157, 2007).", "limits": "There is no silicon channel, gate metal or fixed charge, and the layer was put at the interface by hand. The potentials have no explicit long-range electrostatics. PET-MAD's energies favour large dipoles more than r²SCAN's do, so it probably exaggerates differences between layers. The slab's free faces can set its gap. The melt's height is fixed by an assumed volume for each oxide, which the added thickness mostly repeats.", "note": "This is one small glass. Its step scatters from glass to glass by 0.6 to 1.2 V, depending on the layer, so only the mean of many is a prediction. A state's shares are as the DFT code divides it among the atoms, and another division would give other shares.", "zero_of_the_shifts": "The blank only adds HfO₂ to HfO₂, which should shift nothing, yet its vacuum step lies 0.21 ± 0.05 V from that of the stack with no layer, for an unknown cause. So the zero of these shifts is unsure by about that much, and those from the blank were mostly more negative than the measured ones. This layer's mean shift is negative from the blank and positive from the stack with no layer, so the calculation doesn't show which way it moves a threshold.", "threshold_shift_of_all_cells_V": {"mean": -0.007, "standard_error": 0.067, "cells": 128, "mean_from_the_stack_with_no_layer": 0.206}, "r2SCAN": {"vacuum_step_hafnia_less_silica_eV": -1.277, "slab_gap_eV": 4.08, "highest_filled_state_shares": {"O": 0.95, "Si": 0.0, "Hf": 0.04, "Sc": 0.01}, "lowest_empty_state_shares": {"O": 0.48, "Si": 0.0, "Hf": 0.51, "Sc": 0.0}, "threshold_shift_V": -0.714, "largest_force_left_eV_per_angstrom": 0.107, "dopants": {"Sc": {"effective_coordination_number": 5.38, "oxygen_bond_angstrom": 2.078, "share_of_its_oxygens_on_Si": 0.24, "share_of_its_oxygens_on_Hf": 0.94}}, "Si_O_Si_bridges": 40, "oxygens_on_one_Si": 16, "O_O_bonds": 0}, "structure_from_the_learned_potentials": {"cell_angstrom": [10.5, 10.5, 28.0], "elements": "O O O Si O O O Si Si Si O O O O Si O O O O O O O O O O Si Si O O O Si Si O Si O O Si O O O Si Si Si O Si O O Si O O O O O O O O Si O Si O O Si Si O Si O Si Si O Si O O O Hf O O Hf O O Hf O O O Hf O O Hf Hf Hf O O Hf Hf O O O Hf Hf O O O O O O O Hf O Hf Hf Hf O O O O O O O Hf O O Hf O O Hf O Hf O O O Hf Hf O Hf O O O O O O O O Hf Hf O O Sc Sc O O Sc O O O Sc", "tags": "1001110110101101100000101001101011100010000010100111001000101100001101112212211111121222211122112122221221111212122211112211211111112121122221211111111111", "positions_angstrom": [[9.568, 1.181, 16.006], [8.244, 7.063, 5.268], [1.873, 1.411, 7.087], [3.63, 3.641, 15.884], [4.047, 6.491, 12.434], [2.518, 6.307, 10.225], [1.326, 9.439, 7.356], [8.021, 5.688, 11.115], [9.703, 2.646, 9.675], [7.905, 9.722, 8.563], [7.5, 4.221, 11.605], [9.821, 8.393, 6.546], [7.247, 7.041, 11.71], [0.381, 8.409, 11.528], [4.308, 3.884, 6.476], [8.374, 1.99, 10.33], [6.022, 2.876, 9.81], [9.495, 9.501, 8.893], [7.973, 9.884, 5.352], [5.726, 4.216, 5.753], [7.394, 2.097, 5.62], [3.8, 10.243, 7.581], [2.148, 2.949, 12.442], [7.485, 3.846, 7.669], [7.556, 5.887, 9.556], [7.238, 3.66, 6.056], [0.405, 1.994, 6.836], [0.4, 2.52, 10.695], [9.542, 6.032, 11.508], [1.698, 5.361, 7.823], [2.392, 7.72, 16.272], [2.68, 9.256, 8.204], [1.006, 0.398, 11.956], [1.56, 9.522, 11.265], [6.471, 1.713, 12.114], [7.784, 0.582, 7.682], [1.443, 4.853, 6.292], [3.001, 4.612, 5.782], [4.222, 2.115, 15.733], [8.394, 4.509, 5.278], [8.338, 4.94, 8.527], [3.43, 1.327, 7.476], [1.965, 6.646, 8.762], [0.536, 7.417, 8.819], [6.246, 8.137, 10.84], [4.382, 4.26, 8.08], [9.402, 4.222, 9.489], [0.031, 8.687, 7.949], [7.431, 8.528, 7.524], [2.104, 9.663, 9.719], [2.856, 9.128, 12.075], [5.8, 8.916, 12.193], [0.649, 3.451, 6.199], [0.347, 5.81, 5.489], [7.01, 9.244, 9.882], [4.195, 2.248, 6.389], [9.213, 5.822, 5.804], [9.158, 5.789, 7.431], [7.071, 2.71, 11.022], [9.852, 1.128, 5.956], [2.499, 4.234, 14.931], [0.888, 1.989, 12.138], [8.248, 0.815, 6.128], [3.086, 7.684, 8.143], [8.273, 8.459, 6.109], [10.147, 2.132, 8.232], [4.0, 6.08, 10.881], [4.538, 3.348, 9.412], [3.798, 1.894, 8.949], [10.435, 7.106, 12.401], [5.103, 7.163, 10.197], [4.23, 4.47, 10.586], [9.243, 1.053, 20.456], [5.32, 9.89, 21.157], [6.011, 5.332, 17.83], [4.046, 2.747, 22.355], [5.519, 6.21, 20.845], [10.006, 4.804, 14.608], [9.439, 7.964, 19.898], [1.416, 4.256, 18.241], [3.751, 6.877, 16.756], [8.072, 3.658, 16.738], [2.504, 8.868, 17.433], [2.939, 7.772, 22.101], [0.195, 10.199, 18.498], [1.151, 4.423, 20.662], [5.413, 2.677, 20.814], [7.873, 1.01, 21.993], [0.482, 6.419, 20.644], [9.493, 7.494, 13.696], [4.589, 10.426, 14.107], [6.382, 0.809, 13.862], [2.699, 4.426, 21.964], [3.5, 9.727, 22.55], [8.988, 3.951, 20.082], [7.244, 6.772, 19.781], [0.081, 2.621, 20.922], [3.52, 0.082, 15.833], [6.118, 8.158, 21.646], [6.968, 5.998, 22.342], [3.905, 4.33, 20.319], [6.433, 4.396, 20.438], [8.789, 6.084, 17.623], [8.833, 9.531, 21.955], [1.245, 8.368, 21.192], [9.557, 6.52, 15.694], [6.298, 2.598, 18.397], [4.111, 8.344, 13.295], [7.627, 4.529, 18.5], [8.094, 7.632, 21.516], [8.887, 8.314, 16.35], [9.242, 2.68, 22.474], [4.531, 10.292, 17.513], [1.568, 2.756, 22.527], [1.669, 6.181, 22.406], [1.223, 0.764, 20.986], [5.861, 9.269, 19.332], [8.0, 7.964, 18.21], [7.672, 9.844, 14.096], [3.128, 3.898, 17.396], [10.33, 9.86, 20.393], [3.973, 7.8, 20.443], [6.135, 7.87, 17.312], [1.231, 4.38, 13.527], [6.257, 0.067, 22.732], [5.739, 6.259, 16.04], [0.99, 2.454, 19.046], [7.548, 6.263, 15.083], [5.038, 4.408, 15.52], [4.369, 8.413, 18.242], [0.503, 1.302, 17.422], [1.04, 6.914, 16.01], [8.005, 4.324, 21.84], [6.566, 0.782, 16.141], [6.536, 0.949, 20.428], [1.039, 6.126, 18.779], [8.007, 9.997, 18.057], [6.767, 2.762, 22.323], [9.398, 6.056, 21.852], [3.923, 0.951, 20.479], [4.124, 6.038, 22.364], [9.234, 3.014, 15.186], [2.798, 1.146, 22.125], [5.533, 7.694, 14.598], [10.408, 2.552, 13.377], [6.33, 0.527, 18.303], [7.351, 7.85, 13.716], [0.246, 3.416, 16.831], [1.838, 0.952, 16.101], [8.3, 10.189, 16.05], [7.392, 2.519, 14.511], [1.207, 6.23, 12.863], [2.858, 8.648, 14.974], [6.264, 2.819, 16.313]]}, "structure_after_r2SCAN": {"cell_angstrom": [10.5, 10.5, 28.0], "elements": "O O O Si O O O Si Si Si O O O O Si O O O O O O O O O O Si Si O O O Si Si O Si O O Si O O O Si Si Si O Si O O Si O O O O O O O O Si O Si O O Si Si O Si O Si Si O Si O O O Hf O O Hf O O Hf O O O Hf O O Hf Hf Hf O O Hf Hf O O O Hf Hf O O O O O O O Hf O Hf Hf Hf O O O O O O O Hf O O Hf O O Hf O Hf O O O Hf Hf O Hf O O O O O O O O Hf Hf O O Sc Sc O O Sc O O O Sc", "tags": "1001110110101101100000101001101011100010000010100111001000101100001101112212211111121222211122112122221221111212122211112211211111112121122221211111111111", "positions_angstrom": [[10.012, 1.035, 16.044], [8.244, 7.063, 5.268], [1.873, 1.411, 7.087], [4.093, 3.49, 15.851], [4.138, 6.468, 12.433], [2.569, 6.319, 10.211], [1.326, 9.439, 7.356], [8.102, 5.658, 11.106], [9.718, 2.637, 9.684], [7.905, 9.722, 8.563], [7.551, 4.209, 11.607], [9.821, 8.393, 6.546], [7.354, 7.02, 11.713], [0.574, 8.293, 11.533], [4.308, 3.884, 6.476], [8.385, 1.979, 10.321], [6.008, 2.82, 9.881], [9.495, 9.501, 8.893], [7.973, 9.884, 5.352], [5.726, 4.216, 5.753], [7.394, 2.097, 5.62], [3.8, 10.243, 7.581], [2.372, 2.849, 12.266], [7.485, 3.846, 7.669], [7.583, 5.888, 9.566], [7.238, 3.66, 6.056], [0.405, 1.994, 6.836], [0.402, 2.492, 10.72], [9.63, 5.993, 11.481], [1.698, 5.361, 7.823], [2.833, 7.586, 16.409], [2.68, 9.256, 8.204], [1.134, 0.331, 11.907], [1.729, 9.435, 11.309], [6.608, 1.713, 12.229], [7.784, 0.582, 7.682], [1.443, 4.853, 6.292], [3.001, 4.612, 5.782], [4.705, 1.964, 15.739], [8.394, 4.509, 5.278], [8.338, 4.94, 8.527], [3.43, 1.327, 7.476], [1.965, 6.646, 8.762], [0.536, 7.417, 8.819], [6.331, 8.116, 10.855], [4.382, 4.26, 8.08], [9.408, 4.214, 9.487], [0.031, 8.687, 7.949], [7.431, 8.528, 7.524], [2.217, 9.615, 9.752], [2.999, 9.074, 12.183], [5.928, 8.914, 12.194], [0.649, 3.451, 6.199], [0.347, 5.81, 5.489], [7.05, 9.238, 9.888], [4.195, 2.248, 6.389], [9.213, 5.822, 5.804], [9.158, 5.789, 7.431], [7.104, 2.688, 11.064], [9.852, 1.128, 5.956], [3.006, 4.027, 14.818], [1.068, 1.921, 12.074], [8.248, 0.815, 6.128], [3.086, 7.684, 8.143], [8.273, 8.459, 6.109], [10.147, 2.132, 8.232], [4.054, 6.091, 10.873], [4.552, 3.34, 9.421], [3.798, 1.894, 8.949], [10.638, 6.962, 12.364], [5.172, 7.164, 10.206], [4.27, 4.484, 10.574], [9.815, 0.888, 20.518], [5.892, 9.724, 21.219], [6.478, 5.231, 17.921], [4.618, 2.582, 22.417], [6.091, 6.045, 20.906], [10.455, 4.677, 14.704], [9.973, 7.828, 19.946], [1.886, 4.088, 18.272], [4.218, 6.752, 16.823], [8.5, 3.579, 16.781], [2.987, 8.694, 17.603], [3.511, 7.607, 22.163], [0.716, 10.021, 18.563], [1.723, 4.258, 20.724], [5.985, 2.512, 20.876], [8.445, 0.845, 22.055], [1.054, 6.254, 20.706], [9.803, 7.366, 13.715], [4.948, 10.269, 14.229], [6.693, 0.729, 13.948], [3.271, 4.261, 22.026], [4.072, 9.562, 22.612], [9.549, 3.809, 20.13], [7.805, 6.601, 19.828], [0.653, 2.456, 20.983], [3.965, -0.057, 15.986], [6.691, 7.993, 21.708], [7.54, 5.832, 22.404], [4.478, 4.165, 20.381], [7.006, 4.23, 20.499], [9.268, 5.983, 17.646], [9.405, 9.366, 22.017], [1.817, 8.202, 21.254], [9.989, 6.426, 15.718], [6.813, 2.46, 18.486], [4.346, 8.292, 13.349], [8.112, 4.444, 18.568], [8.666, 7.466, 21.578], [9.377, 8.219, 16.388], [9.814, 2.515, 22.536], [5.022, 10.133, 17.635], [2.14, 2.591, 22.589], [2.242, 6.016, 22.467], [1.795, 0.599, 21.048], [6.449, 9.082, 19.384], [8.503, 7.864, 18.26], [7.952, 9.718, 14.114], [3.557, 3.758, 17.348], [10.903, 9.695, 20.455], [4.545, 7.635, 20.505], [6.642, 7.755, 17.312], [1.61, 4.234, 13.519], [6.829, -0.098, 22.794], [6.167, 6.142, 16.092], [1.512, 2.284, 19.091], [7.957, 6.207, 15.14], [5.514, 4.268, 15.587], [4.898, 8.254, 18.326], [0.917, 1.144, 17.506], [1.496, 6.777, 16.078], [8.577, 4.158, 21.902], [6.979, 0.644, 16.219], [7.108, 0.784, 20.49], [1.578, 5.964, 18.837], [8.522, 9.897, 18.063], [7.339, 2.597, 22.385], [9.97, 5.891, 21.914], [4.495, 0.786, 20.541], [4.696, 5.873, 22.425], [9.667, 2.884, 15.272], [3.371, 0.981, 22.187], [5.82, 7.434, 14.528], [10.752, 2.464, 13.427], [6.84, 0.385, 18.368], [7.656, 7.726, 13.74], [0.669, 3.266, 16.905], [2.306, 0.845, 16.241], [8.724, 10.059, 16.036], [7.83, 2.359, 14.594], [1.388, 6.024, 12.753], [3.24, 8.557, 15.123], [6.719, 2.689, 16.406]]}, "run_times": ["melt and quench of 2 cells with the learned potential PET-MAD, 64 runs (154 atoms): 1,883 to 4,346 s each on 4 vCPUs (AMD EPYC, Intel Xeon).", "r²SCAN relaxation, 128 runs (154 atoms): 101 to 874 s each on 16 vCPUs (AMD EPYC, Intel Xeon).", "HSE06 single point, 4 runs (154 atoms): 328 to 434 s each on 16 vCPUs (AMD EPYC)."]}